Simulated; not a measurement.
{"formula": "C7H17Br2MnNO4", "space_group": "P2_1", "property": "altermagnetism and spin splitting", "method": {"name": "r²SCAN+rVV10", "program": "dft", "known_error": "Its classing of a given order agreed with a second analysis for all 137 antiferromagnets in our tests, and r²SCAN overstated the largest splitting by 40% in the one metal that we set against photoemission (Yang et al., arXiv:2405.12575)."}, "notes": ["These values belong to the calculated collinear order, which may well not be the real one, and another order would have others.", "The splittings leave out spin–orbit coupling, and are between each band and the same band of the other spin at its k-point. Bands are paired in order of energy, which understates a splitting where they cross.", "A mean splitting is over a k-mesh with points where symmetry allows no splitting, which in our tests made it typically 5% too low, and can hide most of a small one.", "The remaining notes are on the crystal's structure and ground state.", "Without a U, the gap in r²SCAN+rVV10 of a compound with moments on an open d shell can be several times too narrow.", "r²SCAN+rVV10 can choose the wrong magnetic order, or give one to a crystal that really has none."], "structure": {"cell": {"a": 8.217, "b": 8.192, "c": 9.228, "beta": 91.36}, "sites": [["N", "2a", 0.1742, -0.002, 0.3339], ["H", "2a", 0.0914, 0.2395, 0.3644], ["H", "2a", 0.1068, 0.9845, 0.4265], ["H", "2a", 0.1084, 0.3482, 0.9182], ["H", "2a", 0.1151, 0.9313, 0.2536], ["H", "2a", 0.2079, 0.761, -0.0077], ["H", "2a", 0.2174, 0.3292, 0.6257], ["H", "2a", 0.2646, 0.4866, 0.7516], ["H", "2a", 0.343, 0.2836, 0.7804], ["H", "2a", 0.3472, 0.8383, 0.4313], ["H", "2a", 0.3559, 0.3526, 0.3774], ["H", "2a", 0.3802, 0.5187, 0.0206], ["H", "2a", 0.3902, 0.1113, 0.5365], ["H", "2a", 0.3957, 0.913, 0.2557], ["H", "2a", 0.4015, 0.5907, 0.2011], ["H", "2a", 0.4216, 0.2408, 0.2271], ["H", "2a", 0.4664, 0.7149, 0.0541], ["H", "2a", 0.4415, 0.593, 0.5786], ["Mn", "2a", 0.0025, 0.064, 0.8346], ["C", "2a", 0.1257, 0.2037, 0.1389], ["C", "2a", 0.1778, 0.1767, 0.2953], ["C", "2a", 0.2398, 0.356, 0.74], ["C", "2a", 0.347, 0.9448, 0.361], ["C", "2a", 0.3542, 0.2322, 0.3274], ["C", "2a", 0.3753, 0.6271, 0.0894], ["C", "2a", 0.4259, 0.0972, 0.4237], ["O", "2a", 0.0893, 0.0836, 0.0615], ["O", "2a", 0.0954, 0.3144, 0.8152], ["O", "2a", 0.1271, 0.3513, 0.096], ["O", "2a", 0.2171, 0.7004, 0.0841], ["Br", "2a", 0.1065, 0.5917, 0.4294], ["Br", "2a", 0.2586, 0.8904, 0.7779]], "relaxed_in": "r²SCAN+rVV10", "starting_structure": "a measured one from the Crystallography Open Database"}, "values": {"is_altermagnet": true, "largest_spin_moment_within_a_sphere_μB": 4.19, "wave_type": "d", "mean_splitting_in_the_top_1_eV_of_filled_states_eV": 0.001, "mean_splitting_in_the_bottom_1_eV_of_empty_states_eV": 0.005, "largest_splitting_in_those_filled_states_eV": 0.005, "is_clearly_below_other_sorts_of_order": false, "best_other_order_less_best_altermagnet_meV_per_magnetic_atom": null}, "ground_state": {"method": "r²SCAN+rVV10", "program": "dft", "energy_above_hull_meV_per_atom": 119, "magnetic_order": "antiferromagnetic"}, "notes_on_the_results": {"notes": ["In the calculated order, spins are opposed in all of the Mn–Mn pairs at 5.11 Å. The real crystal's pattern can be another.", "It is an altermagnet, of d-wave type. No translation or inversion takes one spin's atoms to the other's, but a twofold screw rotation does. So the two spins' bands are split, with a sign that changes across two surfaces through Γ. Of the orders that were searched, the best that isn't an altermagnet came out no higher than it. That compares the best order of each sort on the structure and k-points of the search's rougher runs, and so leaves out what each gains by relaxing. The two oppose about the same shares of the near pairs of spins, so a list of orders by those shares may show them as one. An order that alternates from cell to cell is no altermagnet. For each of the 7 distinct ways to double the cell, the one that is most like this order was also run, with no atom moved from this order's own relaxed structure. The lowest of those, which alternates across the (100) planes, lies within 0.5 meV per Mn of it, which is too close to rank."]}, "run_times": {"this_property": ["r²SCAN+rVV10 single point, 8 runs (spin-polarised): from 42 s (64 atoms, 32 k-points) to 74 s (128 atoms, 16 k-points) on 16 vCPUs (AMD EPYC), summing to 8.1 min."]}}